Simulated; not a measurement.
{"formula": "Si3N4", "space_group": "P31c", "property": "a dopant's or impurity's charge states, levels and formation energy", "of": {"defect": "interstitial Ar"}, "series": ["Guests between the atoms in Si3N4 (P31c)", "Ar between the atoms in different crystals"], "results": {"r²SCAN": {"method": {"name": "r²SCAN supercell at one k-point, searched from several starting structures in PBEsol, corrected for its size, and set against HSE06's band edges, with the energies of the states that are stable or nearly so from a larger supercell of 168 atoms", "program": "VASP 6.6.1 for the supercells and the alignment of the band edges, and our DFT code for the host's permittivities, gap in HSE06 and competing phases, with our own scripts for the search, the relaxations and the size correction", "known_error": "As it's run here, against 10 measured levels of interstitials (all in Si or Ge), this method was 0.08 eV off on average, or 7% of the gap (18% at worst), where guessing mid-gap is 27% off. Any that it didn't find in the gap (2) count as at its edge. That passed our mark. The tests of the method as it's run here weren't blind: the calculation, and our rules for which values count, were refined after results on those cases had been seen, though nothing was fitted to them. Formation energies were checked only for 8 interstitial 3d metals in Si, and were 0.43 eV (16%) from measured ones on average, and mostly too low.", "formation_energies": "They are VASP's, all lowered by 0.01 eV, which is our DFT code's difference from it on single points at a charge of 0, each with its own elements. That is because VASP's PAW files here are lighter."}, "values": {"host_band_gap_in_HSE06_eV": 6.13, "stable_charges": [0, -2], "transition_levels": [{"charges": "0/-2", "above_valence_band_eV": 5.67, "below_conduction_band_eV": 0.46}], "formation_energy_with_fermi_level_at_valence_band_top_eV": {"0": 3.03, "-1": 9.12, "-2": 14.37}, "formation_energy_with_fermi_level_in_mid_gap_eV": 3.03, "growth_for_these_energies": {"favours_the_defect": "most", "chemical_potentials_from_elements_at_0_K_eV": {"Ar": 0.0}, "in_equilibrium_with": ["elemental Ar"]}}, "bader_charges": {"method": "Bader's partition of r²SCAN's density in our DFT code, on VASP's structures and spins, in units of e. They are usually much smaller than formal charges.", "doubt": "For this defect, or for many in silicon, our DFT code warned of the partition, or left some electrons in basins without a nucleus. So all these charges may be far off.", "by_the_cell's_charge": {"0": {"guest": -0.07, "nearest_neighbours": [{"element": "Si", "count": 6, "mean_charge": 3.21, "in_the_perfect_crystal": 3.21}, {"element": "N", "count": 10, "mean_charge": -2.4, "in_the_perfect_crystal": -2.41}]}, "−2": {"guest": -0.08, "nearest_neighbours": [{"element": "Si", "count": 4, "mean_charge": 2.95, "in_the_perfect_crystal": 3.21}, {"element": "N", "count": 9, "mean_charge": -2.41, "in_the_perfect_crystal": -2.41}]}}}, "second_code": {"method": "Our DFT code repeated the stable states in r²SCAN as single points on VASP's structures and spins, with its own PAW files and its own energies of the elements. It then searched each for a lower electronic state, with the spin free and the atoms held. The structures, the band edges, any change in a larger supercell and any hydrogen-like estimate are taken from the first calculation, so those aren't checked.", "levels_above_valence_band": {"(0/−2)": {"VASP_eV": 5.67, "dft_eV": 5.65, "difference_as_percent_of_the_gap": -0.3}}, "formation_energy_from_the_elements_in_mid_gap": {"VASP_eV": 3.04, "dft_eV": 3.03, "difference_as_percent": -0.5}, "search_by_charge": {"0": "It found no state more than 0.05 eV lower.", "−2": "It found no state more than 0.05 eV lower."}}}, "HSE06": {"method": {"name": "HSE06 supercell at one k-point, with the atoms relaxed from where r²SCAN left them after a search in PBEsol, and corrected for its size, with r²SCAN's changes of energy in a larger supercell of 168 atoms", "program": "Our DFT code, after the semilocal runs in VASP 6.6.1, with our own scripts for the search, the relaxations and the size correction", "known_error": "As it's run here, against 9 measured levels of interstitials (all in Si or Ge), this method was 0.13 eV off on average, or 12% of the gap (28% at worst), where guessing mid-gap is 26% off. Any that it didn't find in the gap (2) count as at its edge. That missed our pass mark, since it lacked over a fifth of the levels. It gave no value for 1 more. The tests of the method as it's run here weren't blind: the calculation, and our rules for which values count, were refined after results on those cases had been seen, though nothing was fitted to them."}, "values": {"host_band_gap_eV": 6.13, "stable_charges": [0, -2], "transition_levels": [{"charges": "0/-2", "above_valence_band_eV": 5.55, "below_conduction_band_eV": 0.58}]}}, "DD-RSH-CAM": {"method": {"name": "DD-RSH-CAM supercell at one k-point, with the atoms relaxed from where r²SCAN left them after a search in PBEsol, and corrected for its size, with r²SCAN's changes of energy in a larger supercell of 168 atoms", "program": "Our DFT code, after the semilocal runs in VASP 6.6.1, with our own scripts for the search, the relaxations and the size correction", "known_error": "As it's run here, against 9 measured levels of interstitials (all in Si or Ge), this method was 0.23 eV off on average, or 20% of the gap (54% at worst), and mostly too high, where guessing mid-gap is 26% off. Any that it didn't find in the gap (2) count as at its edge. That missed our pass mark, since it lacked over a fifth of the levels. It gave no value for 1 more. The tests of the method as it's run here weren't blind: the calculation, and our rules for which values count, were refined after results on those cases had been seen, though nothing was fitted to them."}, "values": {"host_band_gap_eV": 7.26, "stable_charges": [0, -2], "transition_levels": [{"charges": "0/-2", "above_valence_band_eV": 6.28, "below_conduction_band_eV": 0.98}]}}}, "formation_energy_from_the_elements_in_mid_gap": {"about": "The guest comes from its element at 0 K, and any atom that it replaces returns to its own, so no compound limits their chemical potentials. The Fermi level is in the middle of HSE06's gap, and each method has its own lowest charge there. The elements have r²SCAN's structures and magnetic orders in each method, but for weak moments and moves worth under 0.05 eV, and any change that r²SCAN found in a larger supercell is added in each. Unless it's noted otherwise, the r²SCAN and rev-vdW-DF2 values are VASP's, shifted by our DFT code's difference from it on single points in r²SCAN. The HSE06 value comes from the same code and supercells as its levels, with no dispersion forces. The rev-vdW-DF2 value comes from single points in VASP on r²SCAN's structures and spins, at each charge within 0.5 eV of the lowest in r²SCAN. HSE06's and rev-vdW-DF2's formation energies haven't been checked against measurements.", "r²SCAN": {"program": "VASP, shifted towards our DFT code", "charge": 0, "energy_eV": 3.03}, "HSE06": {"program": "our DFT code", "charge": 0, "energy_eV": 3.19, "by_charge_with_fermi_level_at_valence_band_top_eV": {"0": 3.19, "−2": 14.29}}, "rev-vdW-DF2": {"program": "VASP, shifted towards our DFT code", "charge": 0, "energy_eV": 2.63}, "agreement": {"on_the_sign": "they agree", "spread_eV": 0.56, "spread_as_percent_of_the_mean_size": 19}}, "explaining_quantities": {"about": "These are for the first supercell, and the charges that came out stable, except those whose energy is only an estimate. Each functional relaxes from the last one's structure, and stops once it's predicted to gain under 8 meV more (16 in r²SCAN, after its first step), so distances may be a few hundredths of an Å off its own minimum, or still the last one's. One k-point can split bonds that should be equal, by as much as 6% for a soft centre in a narrow gap, and so a splitting of that size doesn't show a real distortion. A guest's move off its site may be false too. Orbitals are Kohn–Sham ones at the supercell's one k-point, which misses the band edges, and count from that functional's own valence-band top with no correction for the cell's charge, so they aren't transition levels. The nearest atoms needn't all be bonded.", "host_band_edges_on_r²SCAN's_structure_with_the_mean_potentials_aligned": {"r²SCAN": {"valence_band_top_eV": 0.0, "conduction_band_bottom_eV": 5.33}, "HSE06": {"valence_band_top_eV": -0.71, "conduction_band_bottom_eV": 5.42}}, "host_static_permittivity_in_r²SCAN_principal_values": [7.6, 7.8, 7.8], "r²SCAN": {"moments_and_shares": "within VASP's atomic spheres", "by_charge": {"0": {"no_atom_moved_in_this_functional": true, "nearest_atoms_Å": {"N": [2.58, 2.72, 2.72, 2.73, 2.74, 2.74, 2.75, 3.06, 3.07], "Si": [2.83, 2.84, 2.85]}, "largest_move_of_a_host_atom_Å": 0.22, "the_cell's_moment_μB": 0, "highest_filled_orbital": {"eV": -0.11, "percent_on_the_guest": 0}, "lowest_empty_orbital": {"eV": 5.51, "percent_on_the_guest": 0}}, "-2": {"nearest_atoms_Å": {"N": [2.55, 2.71, 2.73, 2.73, 2.74, 2.77, 2.79, 3.06], "Si": [2.85, 2.85, 2.87, 3.04]}, "largest_move_of_a_host_atom_Å": 0.74, "the_cell's_moment_μB": 0, "highest_filled_orbital": {"eV": 2.37, "percent_on_the_guest": 0}, "lowest_empty_orbital": {"eV": 5.49, "percent_on_the_guest": 0}}}}, "HSE06": {"moments_and_shares": "Hirshfeld's and Voronoi's, in our DFT code", "by_charge": {"0": {"no_atom_moved_in_this_functional": true, "nearest_atoms_Å": {"N": [2.58, 2.72, 2.73, 2.73, 2.74, 2.74, 2.75, 3.06, 3.07], "Si": [2.84, 2.85, 2.85]}, "largest_move_of_a_host_atom_Å": 0.22, "the_cell's_moment_μB": 0, "highest_filled_orbital": {"eV": -0.12, "percent_on_the_guest": 0}, "lowest_empty_orbital": {"eV": 6.32, "percent_on_the_guest": 0}}, "-2": {"nearest_atoms_Å": {"N": [2.58, 2.69, 2.72, 2.73, 2.75, 2.78, 2.79, 3.06], "Si": [2.84, 2.85, 2.86, 3.03]}, "largest_move_of_a_host_atom_Å": 0.78, "the_cell's_moment_μB": 0, "highest_filled_orbital": {"eV": 2.38, "percent_on_the_guest": 0}, "lowest_empty_orbital": {"eV": 6.28, "percent_on_the_guest": 1}}}}, "DD-RSH-CAM": {"moments_and_shares": "Hirshfeld's and Voronoi's, in our DFT code", "by_charge": {"0": {"nearest_atoms_Å": {"N": [2.55, 2.72, 2.73, 2.73, 2.74, 2.75, 2.75, 3.06, 3.06], "Si": [2.84, 2.84, 2.85]}, "largest_move_of_a_host_atom_Å": 0.19, "the_cell's_moment_μB": 0, "highest_filled_orbital": {"eV": -0.13, "percent_on_the_guest": 0}, "lowest_empty_orbital": {"eV": 7.45, "percent_on_the_guest": 0}}, "-2": {"nearest_atoms_Å": {"N": [2.57, 2.69, 2.71, 2.72, 2.75, 2.78, 2.79, 3.06], "Si": [2.83, 2.85, 2.86, 3.04]}, "largest_move_of_a_host_atom_Å": 0.79, "the_cell's_moment_μB": 0, "highest_filled_orbital": {"eV": 2.52, "percent_on_the_guest": 0}, "lowest_empty_orbital": {"eV": 7.4, "percent_on_the_guest": 1}}}}}, "structure": {"host": {"relaxed_in": "r²SCAN", "relaxed_by": "our DFT code", "cell": {"a": 7.753, "c": 5.62}, "sites": [["Si", "6c", 0.082, 0.5124, 0], ["Si", "6c", 0.0863, 0.8328, 0.2922], ["N", "2a", 0, 0, 0.2929], ["N", "2b", "1/3", "2/3", 0.9444], ["N", "6c", 0.0034, 0.6852, 0.0387], ["N", "6c", 0.0456, 0.3902, 0.2727]], "starting_structure": "a calculated one from the Materials Project"}, "defect_in_r²SCAN": {"supercell_vectors_Å": [[3.876, -6.714, 5.62], [-7.753, 0.0, 5.62], [-3.876, -6.714, -5.62]], "the_16_nearest_atoms_from_the_guest_by_charge_Å": {"0": [["N", 0.0, 0.01, 2.58], ["N", -1.09, -2.03, -1.45], ["N", 2.31, 0.08, -1.44], ["N", -1.21, 1.97, -1.44], ["N", 1.45, -2.32, 0.04], ["N", -2.74, -0.08, 0.04], ["N", 1.3, 2.42, 0.04], ["Si", -0.22, -2.82, -0.15], ["Si", -2.33, 1.62, -0.15], ["Si", 2.57, 1.22, -0.15], ["N", -1.01, -2.53, 1.4], ["N", -1.68, 2.15, 1.4], ["N", 2.7, 0.39, 1.4], ["Si", -2.58, -1.13, -1.32], ["Si", 2.28, -1.66, -1.32], ["Si", 0.31, 2.81, -1.32]], "-2": [["N", 0.01, 0.02, 2.55], ["N", 2.28, 0.19, -1.44], ["N", -1.24, 1.94, -1.47], ["N", -1.1, -2.03, -1.46], ["N", -2.74, -0.09, 0.02], ["N", 1.25, 2.47, 0.02], ["N", 1.43, -2.39, 0.09], ["Si", -0.21, -2.84, -0.18], ["Si", -2.36, 1.6, -0.18], ["Si", 2.54, 1.32, -0.15], ["Si", 2.6, -1.38, -0.75], ["N", -1.02, -2.54, 1.37], ["N", -1.7, 2.15, 1.37], ["Si", 0.29, 2.81, -1.36], ["Si", -2.6, -1.14, -1.34], ["N", 2.71, 0.64, 1.46]]}}}, "notes": {"on all the methods": ["Where this defect is negative, the Ar atom itself probably stays neutral, and the carriers lie mostly on the host's atoms, so those levels aren't Ar's own. It wasn't tested whether the same distortion would hold them without the Ar, and no barrier to it was calculated.", "Charges from +2 to −2 were calculated, in a supercell of 84 atoms whose images lie 9.6 Å apart. There, at one mean-value k-point, away from Γ, VASP relaxed 57 defect structures with PBEsol, and then, with r²SCAN, the best at each charge that the defect held. A relaxation stops, often at its first step in the second functional, once it is predicted to gain under 4 meV more in the first or 8 meV in the second (16 after its first step), and that gain is counted. One that runs out of steps may have up to 50 meV left. The size correction (after Kumagai and Oba) uses a static permittivity of 7.6 to 7.8 by axis. Of the structures in PBEsol, 36 began from random places, at charges of 0, −1 and −2, and five of these came to no usable end. Where PBEsol left other forms near the best there, the lowest few were relaxed in r²SCAN too. That stage found no clearly lower state that is counted.", "Only its likeliest places and some random ones were calculated, so a lower one may have been missed.", "A guest that takes a host atom's site, and leaves that atom between the others, can count as this defect too, but the search often misses such forms. The values aren't compared with those of the two as separate defects, which may cost less.", "Only the nearest neighbours are listed, so longer bonds may be left out.", "Every value leaves out spin–orbit coupling, which in r²SCAN hardly changes the host's gap.", "The host was relaxed with its symmetry kept. On a coarser k-mesh that both codes took, VASP's gap with the supercell's PAW files differs from our DFT code's in HSE06 by +0.006 eV (+0.1%), and in DD-RSH-CAM by +0.043 eV (+0.6%). The conduction-band bottom is set by our DFT code's gap, so depths below it from VASP's cells would change by as much against VASP's own.", "DD-RSH-CAM's share of exact exchange comes from the electronic permittivity in r²SCAN, and wasn't made self-consistent. Fitted to the screening in the random-phase approximation on r²SCAN's bands, its inverse range is 1.46 Å⁻¹.", "The search can still miss a lower structure. In 91 settled defects of a random sample, twelve further random starting structures at each charge that they held lowered the least energy at some Fermi level by over 0.1 eV in 11, in r²SCAN's first supercell. The median of those falls was 0.4 eV (17% of the gap), and the largest 1.9 eV. Counting unstable charges too, 27 of 424 states fell by over 0.1 eV. This record's values include no such further random structures.", "To scale any error here, 0.1 eV is 1.6% of this crystal's gap in HSE06. The tests and other runs of ours that the methods' notes cite mostly used earlier builds of the programs."], "on r²SCAN": ["Aligned by the mean electrostatic potential, HSE06's valence-band top lies 0.71 eV below r²SCAN's, and its conduction-band bottom 0.09 eV above r²SCAN's, whose gap is 5.33 eV with the supercell's settings. Unless it is said below, a deep level stays put while those edges move, so its depth changes by that edge's shift.", "With r²SCAN, VASP also relaxed the states that are stable or nearly so in a larger supercell, of 168 atoms whose images lie 13.4 Å apart, and corrected them likewise. That changed their energies by −0.04 eV at 0, −0.01 eV at −1 and +0.07 eV at −2. The results include those changes, while the structures and the relaxation that follows a capture are the first cell's. Any other charge takes the change of the nearest one that was repeated. Counting from the valence-band top, the first cell alone gave (0/−2) at 5.61 eV.", "The level (0/−2) takes more than one electron at once (negative U), and there the charge −1 lies 0.42 eV higher.", "At a charge of 0, it has 10 N at 2.58 to 3.07 Å and 6 Si at 2.83 to 3.12 Å. At a charge of −2, it has 9 N at 2.55 to 3.07 Å and 4 Si at 2.85 to 3.04 Å, and one Si atom has moved 0.7 Å off its site.", "Of that relaxation, 0.14 eV is the correction for the cell's size, mostly for the ions' polarisation beyond it. The motion and its forces are only those within the cell. By the forces that set off that motion, the phonons' mean energy is 68 meV, and so the Huang–Rhys factor is 30. That makes the band 0.88 eV wide at half its height in the cold, and 0.94 eV at 300 K. The two states' parabolas cross 1.2 eV up, which is the classical barrier to capture without light. Any error in HSE06's gap passes into these energies. That isn't among the levels above, since the state at a charge of −1 misses being stable by 0.42 eV where it comes nearest. In that state, with one unpaired electron and 34% of the atoms' spin on two Si, it has 10 N at 2.55 to 3.07 Å and 4 Si at 2.84 to 3.07 Å. Stiff modes rule the phonons' mean energy, so the Huang–Rhys factor is a lower bound. The hole is taken from its band's edge, though by this method it first traps itself in this crystal, by perhaps 0.29 eV, which would lower the zero-phonon line by as much. In our tests of an earlier version of this method in GaN, emission peaks were 0.15 to 0.9 eV too low, or 4 to 26% of its gap.", "By this method, the last electron at a charge of −2 is bound hardly more deeply, if at all, than one that traps itself in the perfect crystal, which gains 0.35 eV with its self-interaction avoided. So it may belong or pass to the host, and that charge may not be stable. HSE06 often makes so wide a gap too narrow, by a few tenths of an eV or, in the widest, by over 2 eV, so levels may lie further from one edge or both than is given, and one just inside the true gap may be missed. The edges' error also passes into the formation energies of charged states, and of those with a shallow or localised carrier.", "The chemical potentials rest on energies at 0 K in r²SCAN, by our DFT code, of the elements, the host and any competing phases, each relaxed within its symmetry and searched for lower magnetic states in small cells. Those phases were picked from lists of known and predicted crystals by earlier calculations and learned potentials' estimates, so one may have been missed. Unmeasured cells that seem to be only the host with a little of the guest weren't counted."], "on HSE06": ["Our DFT code then relaxed the perfect cell and three of the defect's structures in HSE06, on the same lattice. The perfect cell's atoms moved by up to 0.01 Å, which gained 0.01 eV, and the defect's structures were given the same moves beforehand. The valence-band top and the gap of 6.13 eV are HSE06's by our DFT code for the crystal's own cell, whose atoms were relaxed likewise, but on a k-mesh and with its symmetry kept. That hardly changed the gap.", "At each structure's end our DFT code searched for a lower electronic state, with the net spin free. The atoms were held in that search, so it can miss a state that is lower only once they have moved. For the states that count it found none more than 0.03 eV lower.", "With r²SCAN, VASP also relaxed the states that are stable or nearly so in a larger supercell, of 168 atoms whose images lie 13.4 Å apart, and corrected them likewise. That changed their energies by −0.04 eV at 0, −0.01 eV at −1 and +0.07 eV at −2. HSE06 wasn't run in that cell, and its energies at those charges are given the same changes. Any other charge takes the change of the nearest one that was repeated.", "As the Fermi level rises through the gap, the defect's charge goes from 0 to −2. (0/−2) lies 5.55 eV above the valence-band top and 0.58 eV below the conduction-band bottom. It takes more than one electron at once (negative U), and there the charge −1 lies 0.53 eV higher. No positive state was found to be stable in the gap.", "Counting from the valence-band top, the study from r²SCAN's energies, in the same gap, has (0/−2) at 5.67 eV.", "At a charge of 0, it has 10 N at 2.58 to 3.07 Å and 6 Si at 2.84 to 3.12 Å. At a charge of −2, it has 9 N at 2.58 to 3.08 Å and 6 Si at 2.84 to 3.13 Å, and one Si atom has moved 0.8 Å off its site.", "The defect's own relaxation in HSE06 gained 0.00 eV at 0, 0.01 eV at −1 and 0.02 eV at −2.", "In the study in r²SCAN, the last electron at a charge of −2 is bound hardly more deeply, if at all, than one that traps itself in the perfect crystal, which gains 0.35 eV with its self-interaction avoided. So it may belong or pass to the host, and that charge may not be stable. HSE06 often makes so wide a gap too narrow, by a few tenths of an eV or, in the widest, by over 2 eV, so levels may lie further from one edge or both than is given, and one just inside the true gap may be missed."], "on DD-RSH-CAM": ["Our DFT code then relaxed the perfect cell and three of the defect's structures in DD-RSH-CAM, on the same lattice. The perfect cell's atoms moved by up to 0.02 Å, which gained 0.04 eV, and the defect's structures were given the same moves beforehand. The valence-band top and the gap of 7.26 eV are DD-RSH-CAM's by our DFT code for the crystal's own cell, whose atoms were relaxed likewise, but on a k-mesh and with its symmetry kept. That widened the gap by 0.02 eV. DD-RSH-CAM's share of exact exchange falls from 100% at short range to 25% at long range, which is the inverse of the crystal's electronic permittivity, and is half way between at 0.3 Å.", "At each structure's end our DFT code searched for a lower electronic state, with the net spin free. The atoms were held in that search, so it can miss a state that is lower only once they have moved. For the states that count it found none more than 0.03 eV lower.", "With r²SCAN, VASP also relaxed the states that are stable or nearly so in a larger supercell, of 168 atoms whose images lie 13.4 Å apart, and corrected them likewise. That changed their energies by −0.04 eV at 0, −0.01 eV at −1 and +0.07 eV at −2. DD-RSH-CAM wasn't run in that cell, and its energies at those charges are given the same changes. Any other charge takes the change of the nearest one that was repeated.", "As the Fermi level rises through the gap, the defect's charge goes from 0 to −2. (0/−2) lies 6.28 eV above the valence-band top and 0.98 eV below the conduction-band bottom. It takes more than one electron at once (negative U), and there the charge −1 lies 0.55 eV higher. No positive state was found to be stable in the gap.", "Counting from the valence-band top, the study from r²SCAN's energies, in HSE06's gap of 6.1 eV, has (0/−2) at 5.67 eV. That puts (0/−2) 0.46 eV below HSE06's conduction-band bottom.", "At a charge of 0, it has 10 N at 2.55 to 3.06 Å and 3 Si at 2.85 Å. At a charge of −2, it has 9 N at 2.57 to 3.08 Å and 5 Si at 2.83 to 3.13 Å, and one Si atom has moved 0.8 Å off its site.", "The defect's own relaxation in DD-RSH-CAM gained 0.01 eV at 0, 0.01 eV at −1 and 0.04 eV at −2.", "In the study in r²SCAN, the last electron at a charge of −2 is bound hardly more deeply, if at all, than one that traps itself in the perfect crystal, which gains 0.35 eV with its self-interaction avoided. So it may belong or pass to the host, and that charge may not be stable."]}, "run_times": ["HSE06 single point, with a search for lower states, in our DFT code (84 atoms): 182 s on 8 vCPUs (AMD EPYC).", "HSE06 relaxation, with a search for lower states, in our DFT code, 4 runs (84 to 85 atoms): 106 to 410 s each on 8 vCPUs (AMD EPYC, Intel Xeon).", "HSE06 band edges of the host in our DFT code (28 atoms): 16 s on 16 vCPUs (AMD EPYC).", "HSE06 relaxation of the host's own cell in our DFT code (28 atoms): 45 s on 8 vCPUs (AMD EPYC).", "HSE06 band edges of the host in our DFT code (28 atoms): 135 s on 8 vCPUs (Intel Xeon).", "DD-RSH-CAM single point, with a search for lower states, in our DFT code (84 atoms): 237 s on 8 vCPUs (AMD EPYC).", "DD-RSH-CAM relaxation, with a search for lower states, in our DFT code, 4 runs (84 to 85 atoms): 117 to 1,059 s each on 8 vCPUs (AMD EPYC, Intel Xeon).", "DD-RSH-CAM band edges of the host in our DFT code (28 atoms): 34 s on 16 vCPUs (AMD EPYC).", "DD-RSH-CAM relaxation of the host's own cell in our DFT code (28 atoms): 90 s on 8 vCPUs (AMD EPYC).", "DD-RSH-CAM band edges of the host in our DFT code (28 atoms): 92 s on 8 vCPUs (AMD EPYC).", "HSE06 single point of a reference in our DFT code (1 atoms): 11 s on 8 vCPUs (AMD EPYC).", "r²SCAN single point, with a search for lower states, in our DFT code, 3 runs (84 to 85 atoms): 33 to 42 s each on 8 vCPUs (AMD EPYC).", "r²SCAN single point of a reference in our DFT code (1 atoms): 6 s on 8 vCPUs (AMD EPYC)."]}